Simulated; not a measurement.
{"formula": "Na3NiSiO4(CO3)", "space_group": "P2_1/m", "property": "electric field gradients and quadrupole couplings", "method": {"name": "r²SCAN+U (U = 2.4 eV on Ni)", "program": "our DFT code", "known_error": "In our tests on 74 crystals, none a known magnet or with a U, 83 quadrupole couplings lay typically 10% from the measured ones, but small ones can be far off, and in four salts with nearly degenerate d orbitals Fe's Mössbauer splittings were mostly 1.6 to 3 times too large."}, "notes": ["The gradients are for atoms at rest. Vzz is the tensor's principal value of largest size. A coupling is the size of eQVzz/h, for the isotope's tabulated quadrupole moment Q (Stone, IAEA, INDC(NDS)-0833, 2021). A site's number counts its element's sites in the structure's order.", "The gradient at Ni is less sure than the known error says. In our repeats of gradients over 0.3 × 10²¹ V/m² that passed our other checks, our DFT code's and VASP's sizes differed by over a quarter at 17 of 48 sites of Ni and 12 of 44 of Ir, against 4% of all others.", "The gradients are those of the magnetic state, whose order, uneven filling of the orbitals or slight distortion can give a site a gradient or an asymmetry that the structure's symmetry forbids. Where it makes a site's atoms differ, the largest is given. An NQR line leaves out the hyperfine field of that order, which would split it.", "The remaining notes are on the crystal's structure and ground state.", "In our tests on oxides, the gap in r²SCAN with a U missed measured ones by 0.5 eV on average, and was about as often too wide as too narrow.", "r²SCAN+U can choose the wrong magnetic order, or give one to a crystal that really has none."], "caution": "Some of these results are doubtful; see the notes after them.", "values": {"sites": {"Na1": {"Vzz_1e21_V_per_m2": -1.59, "asymmetry": 1.0, "isotope": "23Na", "quadrupole_coupling_size_MHz": 4.0, "highest_NQR_line_MHz": 2.31}, "Na2": {"Vzz_1e21_V_per_m2": -1.61, "asymmetry": 0.2, "Vzz_axis": "towards a neighbouring O", "isotope": "23Na", "quadrupole_coupling_size_MHz": 4.04, "highest_NQR_line_MHz": 2.04}, "Ni": {"Vzz_1e21_V_per_m2": 2.41, "asymmetry": 0.78, "isotope": "61Ni", "quadrupole_coupling_size_MHz": 9.42, "highest_NQR_line_MHz": 5.16}, "Si": {"Vzz_1e21_V_per_m2": -2.07, "asymmetry": 0.03}, "C": {"Vzz_1e21_V_per_m2": 2.92, "asymmetry": 0.26}, "O1": {"Vzz_1e21_V_per_m2": 6.91, "asymmetry": 0.39, "isotope": "17O", "quadrupole_coupling_size_MHz": 4.28, "highest_NQR_line_MHz": 1.25}, "O2": {"Vzz_1e21_V_per_m2": 11.3, "asymmetry": 0.98, "isotope": "17O", "quadrupole_coupling_size_MHz": 6.97, "highest_NQR_line_MHz": 1.85}, "O3": {"Vzz_1e21_V_per_m2": 10.5, "asymmetry": 0.75, "isotope": "17O", "quadrupole_coupling_size_MHz": 6.48, "highest_NQR_line_MHz": 1.79}, "O4": {"Vzz_1e21_V_per_m2": 12.0, "asymmetry": 0.82, "isotope": "17O", "quadrupole_coupling_size_MHz": 7.43, "highest_NQR_line_MHz": 2.02}, "O5": {"Vzz_1e21_V_per_m2": 10.8, "asymmetry": 0.18, "isotope": "17O", "quadrupole_coupling_size_MHz": 6.69, "highest_NQR_line_MHz": 1.99}, "O6": {"Vzz_1e21_V_per_m2": 8.89, "asymmetry": 0.35, "isotope": "17O", "quadrupole_coupling_size_MHz": 5.51, "highest_NQR_line_MHz": 1.61}}}, "structure": {"cell": {"a": 5.106, "b": 6.315, "c": 9.022, "beta": 90.93}, "sites": [["Na", "2e", 0.2252, 0.25, 0.0936], ["Na", "4f", 0.2511, 0.5078, 0.7331], ["Ni", "2e", 0.7799, 0.25, 0.6526], ["Si", "2e", 0.3052, 0.25, 0.4308], ["C", "2e", 0.7145, 0.25, 0.9409], ["O", "2e", 0.1472, 0.25, 0.5815], ["O", "2e", 0.4856, 0.25, 0.8839], ["O", "2e", 0.6243, 0.25, 0.4646], ["O", "2e", 0.7573, 0.25, 0.0809], ["O", "2e", 0.9173, 0.25, 0.8545], ["O", "4f", 0.2454, 0.0496, 0.3184]], "relaxed_in": "r²SCAN+U (U = 2.4 eV on Ni)", "starting_structure": "a calculated one from the Materials Project"}, "ground_state": {"method": "r²SCAN+U", "program": "our DFT code", "energy_above_hull_meV_per_atom": 40, "magnetic_order": "ferromagnetic", "kind_of_order_is_decided_in_this_method": false}, "notes_on_the_results": {"notes": ["Where the asymmetry is near 1, Vzz's sign and axis say little.", "The remaining notes are on the crystal's structure and ground state.", "The magnetic order is undecided, since the lowest states are too close to rank with confidence.", "The electrons with a U may settle in several states, and this is the lowest that a search found in this cell."]}, "run_times": {"this_property": ["Our DFT code, r²SCAN+U single point with electric field gradients (26 atoms, 120 k-points, spin-polarised): 73 s on 16 vCPUs (Intel Xeon)."]}}